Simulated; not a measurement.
{"material": "amorphous Ge₃₃S₃₁Te₂₉Se₇", "nominal_atomic_percent": {"Ge": 33.0, "S": 31.0, "Se": 7.0, "Te": 29.0}, "how_its_cells_were_made": "A learned potential (a NEP) cooled 6 melts of about 100 atoms (starting temperature 1200 K) at 0.7 K/ps, under 0.3 GPa, and another, PET-MAD, annealed them. VASP, in r²SCAN+rVV10 without spin, then relaxed each glass's atoms and volume at 0 K. The melts were cooled under a load, which was chosen to bring six trial glasses near their measured densities. So fast a quench leaves more disorder than a real glass has, and the composition may really crystallise or unmix.", "cell": "Number 5 of 6. One cell's values scatter about the glass's.", "atoms_in_the_cell": {"Ge": 33, "S": 31, "Se": 7, "Te": 29}, "structure": {"method": "A learned potential's quench, last relaxed in r²SCAN+rVV10 by our DFT code.", "cubic_cell_side_angstrom": 14.504, "positions_angstrom": {"Ge": [[11.4, 3.3, 1.62], [8.71, 4.84, 12.5], [7.43, 4.95, 7.93], [10.06, 1.36, 4.34], [1.99, 5.57, 6.11], [5.57, 4.02, 11.73], [9.58, 6.85, 0.77], [1.66, 0.51, 11.17], [6.83, 11.62, 8.84], [0.85, 11.09, 4.91], [10.77, 12.45, 9.73], [7.71, 3.83, 1.26], [10.22, 10.22, 1.36], [1.27, 5.17, 3.07], [10.51, 14.25, 12.91], [4.88, 10.87, 2.14], [4.52, 2.41, 2.41], [3.68, 12.37, 10.24], [7.49, 8.69, 2.74], [12.37, 10.57, 7.05], [3.14, 12.91, 5.23], [5.27, 9.41, 10.93], [12.96, 8.51, 9.88], [3.83, 2.74, 13.28], [0.18, 2.77, 8.3], [13.77, 5.24, 14.08], [2.02, 1.7, 5.69], [4.42, 6.48, 8.42], [11.4, 10.59, 12.68], [6.08, 8.15, 9.0], [11.35, 13.55, 1.86], [14.08, 1.13, 13.95], [4.36, 10.95, 13.69]], "S": [[12.14, 12.72, 12.55], [9.42, 5.05, 2.16], [3.29, 5.63, 4.36], [1.4, 13.0, 3.84], [14.43, 9.57, 11.22], [12.05, 11.42, 1.71], [2.28, 11.37, 6.63], [4.44, 8.84, 12.92], [1.82, 13.42, 9.61], [0.86, 14.05, 13.04], [2.97, 10.87, 0.96], [8.59, 10.67, 2.81], [12.95, 5.02, 1.74], [5.47, 5.23, 6.86], [6.22, 9.87, 7.56], [9.65, 13.99, 0.51], [10.59, 13.71, 3.98], [5.26, 13.23, 8.87], [6.79, 5.9, 12.29], [3.6, 0.27, 6.36], [11.11, 8.18, 1.69], [8.34, 3.02, 13.77], [3.66, 1.43, 11.33], [5.28, 8.82, 2.97], [3.42, 10.22, 9.88], [13.57, 8.76, 7.75], [3.98, 12.76, 12.43], [12.66, 12.35, 8.3], [7.57, 7.76, 0.67], [9.47, 10.39, 13.78], [13.15, 10.91, 4.96]], "Se": [[14.39, 1.96, 10.49], [2.4, 7.39, 7.57], [11.67, 3.02, 4.09], [6.35, 11.46, 0.36], [14.41, 5.21, 5.19], [10.46, 6.28, 13.19], [8.13, 6.97, 9.0]], "Te": [[2.03, 8.96, 4.09], [5.36, 12.65, 3.95], [0.11, 7.94, 2.41], [3.52, 5.34, 10.56], [6.05, 1.91, 4.49], [13.45, 9.07, 13.36], [9.75, 3.83, 10.36], [11.9, 1.96, 12.81], [5.36, 4.83, 1.62], [10.57, 9.63, 10.34], [8.59, 14.35, 11.32], [9.05, 1.51, 6.7], [13.55, 0.38, 1.88], [8.92, 12.56, 7.66], [1.14, 3.17, 14.28], [1.98, 2.23, 3.14], [9.92, 9.86, 6.51], [7.27, 2.9, 9.61], [2.69, 3.38, 7.64], [7.93, 1.49, 2.55], [7.99, 7.22, 4.79], [9.41, 4.31, 6.35], [12.82, 4.61, 8.21], [4.75, 0.8, 0.42], [7.23, 11.08, 11.33], [14.16, 0.98, 6.48], [10.68, 7.37, 5.24], [1.33, 7.11, 0.08], [13.05, 5.93, 10.62]]}}, "density": {"method": "The volume that VASP's r²SCAN+rVV10 gave after the learned potential's quench.", "known_error": "It was about 4% under the measured density in 32 chalcogenide glasses and films.", "g_per_cm3": 4.16}, "thermal_conductivity": {"method": "Calculated by the harmonic theory of Allen and Feldman, in r²SCAN+rVV10 without spin, by our plane-wave PAW DFT code. That relaxed the cell's atoms again at its volume, to 0.003 eV/Å, and found its force constants by perturbation theory, at 300 eV and Γ. They were interpolated to 4×4×4 wavevectors. The long-ranged forces of the Born charges are left out in this cell, and the levels there are smeared by 0.05 eV. A mode's diffusivity sums its couplings to the others by the heat flux, and we gave that sum's delta function a Gaussian's standard deviation of 0.45 meV, which is four spacings of the lower half of the modes. The modes have Bose–Einstein statistics, and the structure is frozen at every temperature. Anharmonicity, the long free paths of sound waves, any electrons' heat and a film's interfaces are left out.", "known_error": "It usually reads low, and it failed its check on changes. For about 35 chalcogenide glasses and films at room temperature, it gave a median of about 0.75 of the measured value, and 0.6 to 1.15 for eight in ten. Most bulk selenides read about 0.7, as did Ge₂Sb₂Te₅, the best-measured film, while one laboratory's films and two Te-rich glasses mostly read high. It followed the changes among bulk Ge–Ga–Se glasses, but among like tellurides it did worse than assuming none. Other temperatures are unchecked, and many such glasses soften or crystallise below 600 K.", "at_300_k_w_per_m_k": 0.14, "along_x_y_and_z_at_300_k_w_per_m_k": [0.129, 0.141, 0.149], "by_temperature_w_per_m_k": {"100 K": 0.126, "150 K": 0.133, "200 K": 0.137, "250 K": 0.139, "300 K": 0.14, "400 K": 0.141, "500 K": 0.141, "600 K": 0.142}, "notes_on_the_results": {"cautions": ["Its response to a field was very uneven, or off by over 10% by the program's estimate, so it was run again without the field."]}}, "run_times": ["r²SCAN+rVV10 relaxation, perturbation theory with a field and Allen–Feldman sums in our DFT code (100 atoms): 982 s on 16 vCPUs (AMD EPYC).", "r²SCAN+rVV10 relaxation, perturbation theory and Allen–Feldman sums in our DFT code (100 atoms): 806 s on 16 vCPUs (AMD EPYC)."]}